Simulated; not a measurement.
{"formula": "MgCd3Se4", "space_group": "P-43m", "property": "electronic permittivity and Born charges", "method": {"name": "HSE06 perturbation theory, with the ions held, on the structure from r²SCAN+rVV10", "program": "dft", "known_error": "In our tests of HSE06 on 19 crystals without moments, the electronic permittivity was typically 2% from the measured one, and at worst 35% too low."}, "notes": ["The indices and the reflectance, at normal incidence, hold well below the gap and above the vibrations, and the polarisability is by Clausius and Mossotti's relation.", "Tensors have x along a and y in the plane of a and b, and a Born tensor is that of the atom at its site's listed position, with a row for each direction of the field.", "The structure's stability wasn't tested in HSE06.", "The remaining notes are on the crystal's structure and ground state.", "The gap in r²SCAN+rVV10 is typically 20 to 30% too narrow, by our tests."], "structure": {"cell": {"a": 6.057}, "sites": [["Mg", "1a", 0, 0, 0], ["Cd", "3c", 0, 0.5, 0.5], ["Se", "4e", 0.2446, 0.2446, 0.2446]], "relaxed_in": "r²SCAN+rVV10", "starting_structure": "a calculated one from the Open Quantum Materials Database"}, "values": {"electronic_permittivity": 5.51, "refractive_index": 2.35, "principal_refractive_indices": [2.347, 2.347, 2.347], "birefringence": 0.0, "reflectance_below_the_gap": 0.162, "electronic_polarisability_Å3_per_formula_unit": 31.9, "electronic_permittivity_tensor": [[5.51, 0, 0], [0, 5.51, 0], [0, 0, 5.51]], "born_charges_e": [{"site": "Mg", "mean": 1.86}, {"site": "Cd", "mean": 2.17, "tensor": [[2.23, 0, 0], [0, 2.14, 0], [0, 0, 2.14]]}, {"site": "Se", "mean": -2.09, "tensor": [[-2.09, 0.05, 0.05], [0.05, -2.09, 0.05], [0.05, 0.05, -2.09]]}]}, "ground_state": {"method": "r²SCAN+rVV10", "program": "dft", "energy_above_hull_meV_per_atom": 8, "magnetic_order": "none"}, "run_times": {"this_property": ["HSE06 single point (8 atoms, 3×3×3 k-mesh): 14 s on 16 vCPUs (Intel Xeon).", "HSE06 DFPT permittivity and Born charges with their ground state (8 atoms, 3×3×3 k-mesh, 10×10×10 k-mesh for the field's response in a reduced basis, 2×2×2 k-mesh for the exact exchange in that response): 5.2 min on 16 vCPUs (AMD EPYC).", "Together these used 87 vCPU-minutes."]}}